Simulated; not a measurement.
{"formula": "Sr2Cu(BO3)2", "space_group": "C2/m", "property": "Bader charges", "method": {"name": "r²SCAN+U (U = 3 eV on Cu), with Bader's analysis of the density", "program": "our DFT code", "known_error": "In our tests on over 100 crystals, our DFT code's and VASP's mean charges of an element differed by 0.01 e in the median, and by about 0.3 e at most, in perchlorates, where our DFT code's match a calculation with all the electrons."}, "notes": ["Sites are numbered by element in the order of the structure's list, and are given only where an element's atoms differ by 0.05 e or more.", "A Bader charge is not an oxidation state: in a salt it's usually smaller, and in an alloy it also counts how the atoms share the space.", "Our own script averages the atoms' charges, and gives any maximum of the density on a bond between two like atoms of a non-metal or metalloid to those atoms.", "The remaining notes are on the crystal's structure and ground state.", "In our tests on ten oxides and oxychlorides of divalent Cu, the gap in r²SCAN with a U missed measured ones by 0.4 eV on average, and was from 1.0 too narrow to 0.4 too wide.", "r²SCAN+U can choose the wrong magnetic order, or give one to a crystal that really has none."], "values": {"mean_charges_e": {"Sr": 1.65, "Cu": 1.19, "B": 2.4, "O": -1.55}, "charges_of_unlike_sites_e": {"O1": -1.61, "O2": -1.52}, "mean_basin_volumes_Å3": {"Sr": 16.1, "Cu": 10.4, "B": 1.5, "O": 14.1}}, "structure": {"cell": {"a": 9.834, "b": 4.993, "c": 5.886, "beta": 115.84}, "sites": [["Sr", "4i", 0.1992, 0, 0.6943], ["Cu", "2a", 0, 0, 0], ["B", "4i", 0.4719, 0, 0.2344], ["O", "4i", 0.3222, 0, 0.1702], ["O", "8j", 0.0539, 0.263, 0.271]], "relaxed_in": "r²SCAN+U (U = 3 eV on Cu)", "starting_structure": "a calculated one from the Alexandria database"}, "ground_state": {"method": "r²SCAN+U", "program": "our DFT code", "energy_above_hull_meV_per_atom": 6, "magnetic_order": "antiferromagnetic"}, "notes_on_the_results": {"notes": ["The remaining notes are on the crystal's structure and ground state.", "The crystal lies 6 meV per atom above another structure of this formula, a measured one (COD 1510650) in space group P2_1/c."]}, "run_times": {"this_property": ["Our DFT code, r²SCAN+U single point with Bader charges (22 atoms, 160 k-points, spin-polarised): 73 s on 16 vCPUs (AMD EPYC)."]}}